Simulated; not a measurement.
{"formula": "FeIr2Al3", "space_group": "P4/mmm", "property": "magnetic moments under pressure", "method": {"name": "r²SCAN, from cells of slightly less and more volume with the shape and atoms relaxed, at 0 K", "program": "dft", "known_error": "In our tests of r²SCAN on three strongly magnetic metals, the net moment's fall with pressure was within 12% of the measured one in two of them, but three times too small in YFe₂, and in 29 crystals whose d ln m/d ln V was 1 or more, another meta-GGA found no magnetic order in half, and typically differed by a factor of two in the rest."}, "notes": ["The values leave out spin–orbit coupling.", "The remaining notes are on the crystal's structure and ground state.", "r²SCAN puts the magnetic metals Cr, Fe and Co too low in energy beside many of their compounds, so one that has been made can seem unstable, most of all where that element is among its competing phases."], "caution": "The crystal's structure or ground state is in some doubt; see the notes after the results.", "structure": {"cell": {"a": 2.939, "c": 8.853}, "sites": [["Fe", "1a", 0, 0, 0], ["Ir", "2g", 0, 0, 0.3284], ["Al", "1d", 0.5, 0.5, 0.5], ["Al", "2h", 0.5, 0.5, 0.1512]], "relaxed_in": "r²SCAN", "starting_structure": "a calculated one from the Alexandria database"}, "values": {"log_moment_slope_with_log_volume": null, "hydrostatic_bulk_modulus_GPa": 233}, "ground_state": {"method": "r²SCAN", "program": "dft", "energy_above_hull_meV_per_atom": 40, "magnetic_order": "ferromagnetic", "kind_of_order_is_decided_in_this_method": false}, "notes_on_the_results": {"notes": ["With 2% less and more volume (steps of 0.02 in ln V), and the shape and atoms relaxed, in the same magnetic order, the pressure changes by +4.86 and −4.45 GPa, which is a bulk modulus of 233 GPa. Each 1% of volume changes a by 0.33% and c by 0.34%.", "The moments are too weak for a slope, at 0.027 μB per atom. From the squeezed cell to the stretched one, the integral of the spin density's size is 0.022, 0.027 and 0.033 μB per atom.", "The remaining notes are on the crystal's structure and ground state.", "The magnetic order is undecided, since the lowest states are too close to rank with confidence. DFT often gives a metal weak moments that the real one lacks, so this one's may not be real."]}, "run_times": {"this_property": ["r²SCAN relaxation in a fixed cell, 5 runs (6 atoms, 1,152 k-points, spin-polarised): from 9 s (1 step) to 15 s (3 steps) on 16 vCPUs (AMD EPYC), summing to 61 s."]}}